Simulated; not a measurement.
{"formula": "Sc3O3(PO4)", "space_group": "R3m", "property": "phonon spectrum", "method": {"name": "harmonic phonons by finite displacements in r²SCAN", "program": "Our DFT code for the forces and phonopy 4.13 for the dynamical matrices, with our own scripts for the force constants, their interpolation and the sums", "known_error": "In our tests of r²SCAN, 11 of 136 crystals with a measured structure had an imaginary mode, and in 7 crystals whose lowest mode was at 20i to 73i cm⁻¹, VASP's lay within 9 cm⁻¹ of it. Those tests had phonopy's usual interpolation, and not this one, which hasn't been tested against measurement. It's least sure for the softest sound waves, which it can make too stiff or too soft, above all in layers, chains or molecules."}, "notes": ["The force constants are from frozen waves at 4 distinct wavevectors, on a superlattice that is at least 10 Å across. One further wave was calculated apart, and the interpolation doesn't use it.", "The LO–TO splitting is from Born charges and ε∞ found by perturbation theory in our DFT code with r²SCAN.", "The optical frequencies at Γ are without the shift of the longitudinal modes.", "The zone's boundary is listed only where a wave doubles the cell.", "A negative frequency is an imaginary one.", "Wavevectors q are in the reciprocal axes of the conventional cell. After ≡ comes the shortest equivalent one.", "The remaining notes are on the crystal's structure and ground state.", "The gap in r²SCAN is typically 20 to 30% too narrow, by our tests."], "caution": "Some of these results are doubtful; see the notes after them.", "values": {"has_imaginary_modes": null, "highest_frequency_cm-1": 1131, "optical_frequencies_at_gamma_cm-1": [-10, 124, 124, 199, 199, 236, 236, 245, 264, 302, 302, 311, 347, 402, 402, 432, 432, 493, 546, 546, 548, 566, 592, 592, 651, 651, 926, 1019, 1049, 1049], "highest_longitudinal_frequency_at_gamma_cm-1": 1131, "frequencies_at_zone_boundary_cm-1": {"q = (1/2, 0, 1/2)": [40, 70, 112, 134, 164, 168, 171, 184, 191, 260, 269, 286, 291, 320, 328, 368, 371, 396, 406, 436, 510, 530, 536, 558, 592, 592, 648, 649, 710, 939, 1031, 1048, 1111], "q = (0, 1/2, 1) ≡ (1/2, 1/2, 0)": [59, 106, 135, 139, 142, 174, 179, 202, 214, 219, 248, 285, 289, 309, 343, 364, 371, 399, 408, 439, 521, 532, 546, 555, 588, 599, 641, 649, 678, 935, 1035, 1065, 1084], "q = (0, 0, 3/2) ≡ (0, 1, 1/2)": [75, 75, 96, 129, 129, 147, 171, 195, 195, 211, 211, 280, 305, 305, 343, 360, 360, 401, 401, 466, 536, 555, 555, 555, 595, 595, 629, 629, 679, 929, 1019, 1069, 1069]}, "dispersion_cm-1": {"(ζ, 0, 0)": {"ζ = 0": [-10, 0, 0, 0, 124, 130, 199, 200, 236, 244, 245, 264, 302, 311, 342, 347, 402, 402, 432, 433, 493, 546, 548, 566, 592, 592, 649, 651, 696, 926, 1019, 1049, 1131], "ζ = 3/4*": [49, 95, 99, 148, 161, 172, 190, 203, 203, 220, 249, 279, 292, 312, 344, 368, 375, 402, 413, 415, 519, 540, 547, 555, 593, 595, 645, 646, 674, 933, 1040, 1060, 1087], "ζ = 3/2": [59, 106, 135, 139, 142, 174, 179, 202, 214, 219, 248, 285, 289, 309, 343, 364, 371, 399, 408, 439, 521, 532, 546, 555, 588, 599, 641, 649, 678, 935, 1035, 1065, 1084]}, "(ζ, ζ, 0)": {"ζ = 0": [-10, 0, 0, 0, 124, 130, 199, 200, 236, 244, 245, 264, 302, 311, 342, 347, 402, 402, 432, 433, 493, 546, 548, 566, 592, 592, 649, 651, 696, 926, 1019, 1049, 1131], "ζ = 1/3*": [85, 92, 115, 118, 152, 170, 174, 204, 207, 221, 255, 271, 289, 311, 340, 362, 386, 401, 412, 435, 509, 540, 546, 560, 593, 597, 642, 653, 678, 934, 1030, 1056, 1102], "ζ = 1/2": [59, 106, 135, 139, 142, 174, 179, 202, 214, 219, 248, 285, 289, 309, 343, 364, 371, 399, 408, 439, 521, 532, 546, 555, 588, 599, 641, 649, 678, 935, 1035, 1065, 1084]}, "(0, 0, ζ)": {"ζ = 0": [-10, 0, 0, 0, 124, 124, 199, 199, 236, 236, 248, 264, 302, 302, 319, 389, 402, 402, 432, 432, 493, 546, 546, 549, 592, 592, 651, 651, 714, 966, 1049, 1049, 1072], "ζ = 3/4*": [66, 68, 68, 159, 159, 178, 178, 211, 214, 249, 249, 273, 325, 325, 343, 360, 360, 407, 408, 408, 516, 541, 541, 546, 588, 588, 654, 654, 674, 942, 1064, 1066, 1066], "ζ = 3/2": [75, 75, 96, 129, 129, 147, 171, 195, 195, 211, 211, 280, 305, 305, 343, 360, 360, 401, 401, 466, 536, 555, 555, 555, 595, 595, 629, 629, 679, 929, 1019, 1069, 1069]}}, "density_of_states": {"bin_width_cm-1": 100, "percent_of_modes": [7, 18, 13, 15, 8, 18, 9, 1, 0, 3, 8, 1], "percent_imaginary": "<0.1"}, "mean_frequency_cm-1": null, "zero_point_energy_meV_per_atom": null, "vibrational_entropy_J_per_K_mol_atoms": null, "isochoric_heat_capacity_J_per_K_mol_atoms": null}, "structure": {"cell": {"a": 8.317, "c": 7.214}, "sites": [["Sc", "9b", 0.1317, 0.8683, 0], ["P", "3a", 0, 0, 0.5974], ["O", "3a", 0, 0, 0.8158], ["O", "9b", 0.2079, 0.7921, 0.7694], ["O", "9b", 0.2321, 0.7679, 0.1987]], "relaxed_in": "r²SCAN", "starting_structure": "a calculated one from the Open Quantum Materials Database"}, "ground_state": {"method": "r²SCAN", "program": "our DFT code", "energy_above_hull_meV_per_atom": 79, "magnetic_order": "none"}, "notes_on_the_results": {"notes": ["For the interpolation, each force constant, apart from the dipoles' part, which is summed by Ewald's method, is shared among its pair's periodic images, with weights that fall as the seventh power of their distance, and the shares are then adjusted to meet Born and Huang's conditions of rotational invariance and zero stress. That leaves the modes at the superlattice's own wavevectors as they were calculated.", "Calculated apart, the lowest mode is 33 cm⁻¹ at q = (0, 0, 3/8), where the interpolation gives 44.", "It isn't settled whether any mode is imaginary. The lowest calculated mode is 10i cm⁻¹ at Γ. That mode's stiffness is within the calculation's noise of zero. It has 77% of its kinetic energy on O and 23% on Sc, and moves the atoms mostly perpendicular to c. O moves furthest.", "The sums over the modes don't count as values, since they need every mode to be real, which is in doubt. With every imaginary mode taken as a real one of the same size, the sums over the zone give a mean frequency of 436 cm⁻¹, a zero-point energy of 81.2 meV per atom, and at 298 K an entropy of 17.2 and a heat capacity of 17.3 J/(K·mol of atoms). The lowest gap in the spectrum runs from 467 to 493 cm⁻¹.", "The dispersion's lines are in the reciprocal axes of the conventional cell, and run from Γ up to the wave that doubles the primitive cell. A point with * is interpolated, which is least sure for the lowest branches, and can make a real mode imaginary, or an imaginary one real. At ζ = 0 the longitudinal modes have their shift for that direction."]}, "run_times": {"this_property": ["Our DFT code, r²SCAN single point, 17 runs (11 atoms, 128 k-points): 14 to 24 s each on 4 vCPUs (AMD EPYC), summing to 6.4 min.", "Our DFT code, r²SCAN single point, 54 runs: from 10 s (22 atoms, 64 k-points) to 53 s (88 atoms, 16 k-points) on 16 vCPUs (AMD EPYC), summing to 16 min.", "Our DFT code, r²SCAN DFPT permittivity and Born charges with their ground state (11 atoms, 80 k-points, further k-points of its own for the field's response): 10 s on 16 vCPUs (AMD EPYC).", "phonopy, phonon spectrum and thermal properties from given force constants (11 atoms): 2 s on 4 vCPUs (AMD EPYC).", "phonopy, phonon spectrum and thermal properties from given force constants (11 atoms): 7 s on 1 vCPU (Intel Xeon).", "phonopy, phonon density of states from given force constants (11 atoms): 2 s on 1 vCPU (Intel Xeon).", "phonopy, phonon dispersion from given force constants (11 atoms): 1 s on 1 vCPU (Intel Xeon).", "Together these used 4.7 vCPU-hours."]}}